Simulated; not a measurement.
{"formula": "FeF3", "space_group": "C2/m", "property": "band gap", "method": {"name": "HSE06, without phonons or spin–orbit coupling", "program": "dft", "known_error": "In our tests on 44 magnetic insulators of 3d metals, HSE06 missed the measured gap, mostly an edge of absorption, by 0.7 eV on average, and was usually too wide."}, "notes": ["HSE06's band edges were sought on its k-mesh, at points where the ground state's bands lie at or near their edges, and where its own levels pointed to a narrower gap. So a place that symmetry doesn't fix is usually taken from those bands, and is only rough.", "Excitations within a partly filled d shell can absorb light far below this gap.", "Coordinates of k are in the reciprocal axes of the conventional cell.", "The remaining notes are on the crystal's structure and ground state.", "r²SCAN+U+rVV10 can choose the wrong magnetic order, or give one to a crystal that really has none."], "values": {"band_gap_eV": 5.13, "gap_type": "indirect", "valence_top_at": "near k = (0.24, 1, −0.23)", "conduction_bottom_at": "zone-boundary point k = (0, 0, 0.5)", "least_direct_gap_eV": 5.18, "least_direct_gap_at": "near k = (0.21, 0.04, −0.44)", "sizes_of_the_largest_moments_within_atomic_spheres_μB": {"Fe": 4.12}}, "measured": ["Measured on FeF3 (Fd-3m): ordered moment 3.32 μB (for Fe, by neutron scattering).", "Measured on FeF3 (pyrochlore, Fd-3m): ordered moment 3.32 μB (for Fe, neutron diffraction)."], "structure": {"cell": {"a": 5.285, "b": 9.118, "c": 4.707, "beta": 111.55}, "sites": [["Fe", "4g", 0, 0.1664, 0], ["F", "4i", 0.1968, 0, 0.238], ["F", "8j", 0.2361, 0.1876, 0.7673]], "relaxed_in": "r²SCAN+U+rVV10 (U = 2.5 eV on Fe)", "starting_structure": "a calculated one from the Open Quantum Materials Database"}, "ground_state": {"method": "r²SCAN+U+rVV10", "program": "dft", "energy_above_hull_meV_per_atom": 120, "band_gap_eV": 3.79, "magnetic_order": "antiferromagnetic"}, "notes_on_the_results": {"notes": ["The remaining notes are on the crystal's structure and ground state.", "The crystal lies 120 meV per atom above another structure of this formula, a measured one (COD 1000476) in space group R-3c."]}, "run_times": {"this_property": ["HSE06 single point with band energies (8 atoms, 48 k-points, bands at 2 k-points, spin-polarised): 28 s on 16 vCPUs (Intel Xeon)."]}}